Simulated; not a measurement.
{"formula": "HIO3", "space_group": "P2_12_12_1", "property": "Seebeck coefficient against doping and temperature", "of": {"carriers": "electrons"}, "method": {"name": "Boltzmann equation at a constant relaxation time, on r²SCAN's bands with spin–orbit coupling and without rVV10", "program": "The DFT code and BoltzTraP2 26.3.1", "known_error": "In our only tests with gaps over 1 eV in r²SCAN, on three oxides and TiCoSb, whose gaps reach 2.2 eV, it fell short of all 14 measured coefficients, typically by a third."}, "notes": ["BoltzTraP2 interpolated the bands from 123 k-points that symmetry leaves distinct, and misses further points near the edges by about 2 meV.", "Each mass is that of one parabolic band with as many electrons and the same conductivity or Seebeck coefficient.", "The values without an axis are for grains of all orientations side by side.", "While one sign of carrier conducts, the coefficient depends on how the relaxation time changes with energy, and not on its length. The second set of values has scattering in proportion to the density of states, which in doped crystals missed measurements by more, nearly always falling short, and sometimes had the wrong sign.", "The highest power factor is sought among the dopings of 10¹⁷ to 10²¹ per cm³ that give the coefficient the carriers' own sign, and leave the Fermi level within 0.5 eV of the gap.", "Doping only moves the Fermi level in the static crystal's bands, which is crude at 10²¹ per cm³. Phonon drag and polarons are left out, and whether the crystal can be so doped or so heated isn't calculated.", "The remaining notes are on the crystal's structure and ground state.", "The gap in r²SCAN+rVV10 is typically 20 to 30% too narrow, by our tests.", "With spin–orbit coupling a gap in r²SCAN+rVV10 is usually too narrow, so it needn't be nearer the real one than the gap without."], "values": {"net_doping_per_cm3": [1e+18, 1e+19, 1e+20, 1e+21], "seebeck_coefficient_microvolt_per_K": {"300 K": [-551, -354, -168, -47], "600 K": [-639, -441, -248, -93], "900 K": [-695, -497, -301, -131]}, "seebeck_coefficient_with_scattering_by_density_of_states_microvolt_per_K": {"300 K": [-507, -312, -134, -15], "600 K": [-588, -390, -197, -34], "900 K": [-632, -434, -238, -60]}, "seebeck_coefficient_by_axis_microvolt_per_K": {"a": {"300 K": [-540, -342, -155, -36], "600 K": [-620, -422, -228, -65], "900 K": [-665, -467, -271, -92]}, "b": {"300 K": [-554, -358, -176, -51], "600 K": [-650, -453, -259, -107], "900 K": [-714, -516, -321, -154]}, "c": {"300 K": [-554, -357, -168, -48], "600 K": [-639, -441, -246, -89], "900 K": [-689, -491, -295, -118]}}, "conductivity_over_relaxation_time_1e18_per_ohm_m_s": {"300 K": [0.016, 0.16, 1.6, 16], "600 K": [0.017, 0.17, 1.7, 16], "900 K": [0.016, 0.16, 1.6, 14]}, "conductivity_over_relaxation_time_by_axis_1e18_per_ohm_m_s": {"a": {"300 K": [0.011, 0.11, 1.1, 8.2], "600 K": [0.01, 0.1, 0.98, 7.4], "900 K": [0.0086, 0.086, 0.84, 6.2]}, "b": {"300 K": [0.017, 0.17, 1.8, 21], "600 K": [0.019, 0.19, 2.0, 20], "900 K": [0.02, 0.2, 2.0, 20]}, "c": {"300 K": [0.019, 0.2, 2.0, 20], "600 K": [0.02, 0.2, 2.0, 19], "900 K": [0.019, 0.19, 1.9, 17]}}, "fermi_level_above_the_conduction_band_bottom_eV": {"300 K": [-0.1, -0.04, 0.04, 0.23], "600 K": [-0.25, -0.13, 0.0, 0.22], "900 K": [-0.43, -0.25, -0.06, 0.19]}, "conductivity_mass_in_electron_masses": {"300 K": [1.8, 1.8, 1.7, 1.7], "600 K": [1.7, 1.7, 1.7, 1.8], "900 K": [1.8, 1.8, 1.8, 2.0]}, "seebeck_mass_in_electron_masses": {"300 K": [1.6, 1.6, 1.6, 1.6], "600 K": [1.5, 1.5, 1.5, 1.6], "900 K": [1.6, 1.6, 1.6, 1.7]}, "highest_power_factor_over_relaxation_time_1e10_W_per_m_K2_s": {"300 K": 4.8, "600 K": 14, "900 K": 24}, "doping_at_that_power_factor_per_cm3": {"300 K": 2e+20, "600 K": 6e+20, "900 K": 9e+20}, "seebeck_coefficient_at_that_power_factor_microvolt_per_K": {"300 K": -130, "600 K": -122, "900 K": -140}, "gap_of_these_bands_eV": 3.41}, "structure": {"cell": {"a": 5.449, "b": 5.782, "c": 7.587}, "sites": [["H", "4a", 0.2411, 0.1755, 0.3678], ["I", "4a", 0.2102, 0.5916, 0.338], ["O", "4a", 0.0724, 0.9748, 0.2566], ["O", "4a", 0.1, 0.6657, 0.5538], ["O", "4a", 0.16, 0.6968, 0.9203]], "relaxed_in": "r²SCAN+rVV10", "starting_structure": "a measured one, of the deuterated compound, from the Crystallography Open Database"}, "ground_state": {"method": "r²SCAN+rVV10", "program": "dft", "energy_above_hull_meV_per_atom": 0, "magnetic_order": "none"}, "notes_on_the_results": {"notes": ["The bands have a gap of 3.41 eV, against a gap of 3.60 eV without spin–orbit coupling.", "Within 0.3 eV of their bottom, the conduction bands have minima at a point near k = (0, 0.08, 0) (2 valleys, in one spin–orbit branch). Here k is in the reciprocal axes of the conventional cell. Valleys with a barrier of under 15 meV between them count as one. Where the coupling parts the spins, a valley that is named for a point may lie beside it.", "The remaining notes are on the crystal's structure and ground state.", "Its volume ends 5% smaller than in the measured structure from which it began. The calculation leaves out thermal and zero-point expansion."]}, "run_times": {"this_property": ["r²SCAN single point, 2 runs (20 atoms): 15 s (36 k-points) and 27 s (160 k-points) on 4 vCPUs (AMD EPYC).", "r²SCAN single point with band energies (20 atoms, 36 k-points, bands at 73 k-points): 13 s on 16 vCPUs (AMD EPYC).", "r²SCAN single point with band energies, 2 runs (20 atoms, 36 k-points): 13 s (bands at 7 k-points) and 18 s (bands at 18 k-points) on 4 vCPUs (AMD EPYC).", "r²SCAN+SOC single point with band energies, 3 runs (20 atoms, 36 k-points): from 13 s (bands at 9 k-points) to 80 s (bands at 103 k-points) on 16 vCPUs (Intel Xeon), summing to 2.0 min.", "BoltzTraP2, band interpolation and Boltzmann transport (20 atoms, 32 bands, 123 irreducible k-points): 7 s on 4 vCPUs (AMD EPYC).", "BoltzTraP2, band interpolation and search for valleys (20 atoms, 32 bands, 123 irreducible k-points): 2 s on 4 vCPUs (AMD EPYC).", "Together these used 41 vCPU-minutes."]}}